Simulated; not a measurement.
{"material": "amorphous Ta₀.₆Hf₀.₄O₂.₃ on 4H-SiC", "family": "amorphous insulators on GaN and silicon carbide", "design": {"channel": "4H-SiC", "host": "Ta", "guest": "Hf", "share": 0.4, "nitrogen": 0}, "what": "one periodic stack of amorphous Ta₀.₆Hf₀.₄O₂.₃ and 4H-SiC(0001), with two interfaces", "formula": "Hf12Ta18C120H24O81Si120", "method": "Quenched from the melt with the learned potential PET-MAD, and partly relaxed in r²SCAN with the channel's inner planes held. The barriers use this stack's line-up, HSE06 edges for the channel, and dielectric-dependent PBE0 edges for the vibrating glass. The channel is two mirrored halves, whose backs are capped with hydrogen and face each other across a gap.", "check_against_measurements": {"summary": "Barriers for holes were compared with 18 photoemission values from three groups, mostly of simple oxides on GaN. A change of insulator within one group's values was 0.63 eV off, against 1.03 eV for predicting no change, but among the metal oxides alone it was hardly better than predicting no change. Barriers for electrons failed the same check (1.6 eV off, no better than no change), and oxynitrides, the interface's own dipole and the other properties are unchecked.", "properties": {"barrier for holes": {"bar": "missed, with an error in a change of 0.63 eV, where 0.5 was allowed and predicting no change gives 1.03", "least_change_taken_as_resolved": "0.65 eV"}}, "failed": {"barrier for electrons": "an error in a change of 1.63 eV, against a bar of 0.50 and 1.60 for predicting no change"}}, "known_limit": "Against 12 measured cases on GaN and SiC, ten of this method's conduction edges were within about 0.8 eV, as often high as low. MgO's was about 3 eV too low, and that of an oxide of Al and Ti 1.5 eV too high. So a change in the barrier for electrons between insulators was no better than predicting none.", "caveats": ["By our own rule, a cell is partly crystallised if its cations' strongest Bragg peak is over half a perfect crystal's. Glassy ones have 0.15 to 0.4 of it, and some lie between.", "The hybrid's gaps of these glasses can miss those of real films by about 2 eV either way. Silica's is 9.9 eV against a measured 8.9 (Afanas'ev and Stesmans, 2000), and MgO's barriers on GaN are 2.3 eV for holes and 0.1 for electrons, against a measured 1.2 and 2.8 (Supardan and colleagues, 2019)."], "quench_ps": 13.8, "partly_crystallised": false, "strongest_bragg_peak_of_the_cations": 0.232, "barriers_ev": {"electrons": 0.344, "holes": 2.152}, "r2scan_gap_at_one_k_point_ev": 2.401, "largest_force_left_ev_angstrom": 0.083, "structure_from_learned_potential": {"lattice_angstrom": [[9.228, 5.328, 0.0], [-9.228, 5.328, 0.0], [0.0, 0.0, 45.817]], "sites_fractional": [["Si", 0.0002, 0.4951, 0.5978], ["Si", 0.1636, 0.8299, 0.5967], ["Si", 0.997, 0.994, 0.5993], ["Si", 0.1701, 0.3359, 0.5993], ["Si", 0.3375, 0.6657, 0.5975], ["Si", 0.3369, 0.1657, 0.5986], ["Si", 0.4994, 0.4971, 0.5986], ["Si", 0.668, 0.8343, 0.5985], ["Si", 0.5023, 0.9973, 0.5972], ["Si", 0.6681, 0.334, 0.5986], ["Si", 0.836, 0.6651, 0.5981], ["Si", 0.837, 0.1659, 0.5976], ["C", 0.1681, 0.6645, 0.5849], ["C", 0.3334, 0.998, 0.5843], ["C", 0.1671, 0.1651, 0.5867], ["C", 0.3351, 0.4984, 0.5842], ["C", 0.5015, 0.8317, 0.5837], ["C", 0.5008, 0.3325, 0.5844], ["C", 0.6668, 0.6646, 0.5856], ["C", 0.8348, 0.9989, 0.5841], ["C", 0.6691, 0.1669, 0.585], ["C", 0.8346, 0.4983, 0.5844], ["C", 0.9995, 0.8318, 0.5836], ["C", 0.0032, 0.3312, 0.5839], ["Si", 0.1669, 0.6662, 0.5433], ["Si", 0.3332, 0.9999, 0.5432], ["Si", 0.1664, 0.1664, 0.5441], ["Si", 0.3335, 0.4994, 0.5432], ["Si", 0.5003, 0.833, 0.543], ["Si", 0.5, 0.3333, 0.5433], ["Si", 0.6664, 0.6662, 0.5438], ["Si", 0.8337, 0.9998, 0.5432], ["Si", 0.6673, 0.167, 0.5434], ["Si", 0.8334, 0.4996, 0.5433], ["Si", 0.9996, 0.8333, 0.5429], ["Si", 0.0007, 0.3328, 0.5431], ["C", 0.1667, 0.5, 0.5295], ["C", 0.3333, 0.8333, 0.5295], ["C", 0.1667, 1.0, 0.5295], ["C", 0.3333, 0.3333, 0.5295], ["C", 0.5, 0.6667, 0.5295], ["C", 0.5, 0.1667, 0.5295], ["C", 0.6667, 0.5, 0.5295], ["C", 0.8333, 0.8333, 0.5295], ["C", 0.6667, 1.0, 0.5295], ["C", 0.8333, 0.3333, 0.5295], ["C", 0.0, 0.6667, 0.5295], ["C", 0.0, 0.1667, 0.5295], ["Si", 0.1667, 0.5, 0.4882], ["Si", 0.3333, 0.8333, 0.4882], ["Si", 0.1667, 1.0, 0.4882], ["Si", 0.3333, 0.3333, 0.4882], ["Si", 0.5, 0.6667, 0.4882], ["Si", 0.5, 0.1667, 0.4882], ["Si", 0.6667, 0.5, 0.4882], ["Si", 0.8333, 0.8333, 0.4882], ["Si", 0.6667, 1.0, 0.4882], ["Si", 0.8333, 0.3333, 0.4882], ["Si", 0.0, 0.6667, 0.4882], ["Si", 0.0, 0.1667, 0.4882], ["C", 0.1667, 0.6667, 0.4744], ["C", 0.3333, 0.0, 0.4744], ["C", 0.1667, 0.1667, 0.4744], ["C", 0.3333, 0.5, 0.4744], ["C", 0.5, 0.8333, 0.4744], ["C", 0.5, 0.3333, 0.4744], ["C", 0.6667, 0.6667, 0.4744], ["C", 0.8333, 0.0, 0.4744], ["C", 0.6667, 0.1667, 0.4744], ["C", 0.8333, 0.5, 0.4744], ["C", 0.0, 0.8333, 0.4744], ["C", 0.0, 0.3333, 0.4744], ["Si", 0.1667, 0.6667, 0.4332], ["Si", 0.3333, 0.0, 0.4332], ["Si", 0.1667, 0.1667, 0.4332], ["Si", 0.3333, 0.5, 0.4332], ["Si", 0.5, 0.8333, 0.4332], ["Si", 0.5, 0.3333, 0.4332], ["Si", 0.6667, 0.6667, 0.4332], ["Si", 0.8333, 0.0, 0.4332], ["Si", 0.6667, 0.1667, 0.4332], ["Si", 0.8333, 0.5, 0.4332], ["Si", 0.0, 0.8333, 0.4332], ["Si", 0.0, 0.3333, 0.4332], ["C", 1.0, 0.5, 0.4196], ["C", 0.1667, 0.8333, 0.4196], ["C", 0.0, 0.0, 0.4196], ["C", 0.1667, 0.3333, 0.4196], ["C", 0.3333, 0.6667, 0.4196], ["C", 0.3333, 0.1667, 0.4196], ["C", 0.5, 0.5, 0.4196], ["C", 0.6667, 0.8333, 0.4196], ["C", 0.5, 1.0, 0.4196], ["C", 0.6667, 0.3333, 0.4196], ["C", 0.8333, 0.6667, 0.4196], ["C", 0.8333, 0.1667, 0.4196], ["Si", 1.0, 0.5, 0.3783], ["Si", 0.1667, 0.8333, 0.3783], ["Si", 0.0, 0.0, 0.3783], ["Si", 0.1667, 0.3333, 0.3783], ["Si", 0.3333, 0.6667, 0.3783], ["Si", 0.3333, 0.1667, 0.3783], ["Si", 0.5, 0.5, 0.3783], ["Si", 0.6667, 0.8333, 0.3783], ["Si", 0.5, 1.0, 0.3783], ["Si", 0.6667, 0.3333, 0.3783], ["Si", 0.8333, 0.6667, 0.3783], ["Si", 0.8333, 0.1667, 0.3783], ["C", 0.1667, 0.6667, 0.3645], ["C", 0.3333, 0.0, 0.3645], ["C", 0.1667, 0.1667, 0.3645], ["C", 0.3333, 0.5, 0.3645], ["C", 0.5, 0.8333, 0.3645], ["C", 0.5, 0.3333, 0.3645], ["C", 0.6667, 0.6667, 0.3645], ["C", 0.8333, 0.0, 0.3645], ["C", 0.6667, 0.1667, 0.3645], ["C", 0.8333, 0.5, 0.3645], ["C", 0.0, 0.8333, 0.3645], ["C", 0.0, 0.3333, 0.3645], ["H", 0.1667, 0.6667, 0.3412], ["H", 0.3333, 0.0, 0.3412], ["H", 0.1667, 0.1667, 0.3412], ["H", 0.3333, 0.5, 0.3412], ["H", 0.5, 0.8333, 0.3412], ["H", 0.5, 0.3333, 0.3412], ["H", 0.6667, 0.6667, 0.3412], ["H", 0.8333, 0.0, 0.3412], ["H", 0.6667, 0.1667, 0.3412], ["H", 0.8333, 0.5, 0.3412], ["H", 0.0, 0.8333, 0.3412], ["H", 0.0, 0.3333, 0.3412], ["Si", 0.9915, 0.496, 0.9983], ["Si", 0.1633, 0.8367, 0.9986], ["Si", 0.9958, 0.9986, 1.0], ["Si", 0.1632, 0.3321, 0.0011], ["Si", 0.3294, 0.6643, 0.9991], ["Si", 0.3288, 0.1664, 0.0003], ["Si", 0.4924, 0.4991, 0.9985], ["Si", 0.6652, 0.8334, 0.9999], ["Si", 0.4966, 0.9996, 0.0], ["Si", 0.6641, 0.3333, 0.9996], ["Si", 0.8295, 0.6686, 0.9993], ["Si", 0.8305, 0.1671, 0.0018], ["C", 0.162, 0.6662, 0.0113], ["C", 0.3309, 0.0, 0.0136], ["C", 0.1619, 0.1651, 0.014], ["C", 0.3292, 0.4997, 0.0142], ["C", 0.4968, 0.8315, 0.0129], ["C", 0.4971, 0.3341, 0.0125], ["C", 0.6616, 0.6653, 0.0128], ["C", 0.8306, 0.9988, 0.0141], ["C", 0.6629, 0.1669, 0.0142], ["C", 0.8297, 0.5013, 0.0131], ["C", 0.9966, 0.8328, 0.0137], ["C", 0.9976, 0.3343, 0.0138], ["Si", 0.1657, 0.6665, 0.0539], ["Si", 0.3329, 0.9999, 0.0548], ["Si", 0.1657, 0.1662, 0.0551], ["Si", 0.333, 0.5003, 0.055], ["Si", 0.4994, 0.8327, 0.0546], ["Si", 0.4997, 0.3337, 0.0544], ["Si", 0.6656, 0.6663, 0.0545], ["Si", 0.833, 0.9995, 0.0551], ["Si", 0.6657, 0.1668, 0.0551], ["Si", 0.8329, 0.5005, 0.0545], ["Si", 0.9995, 0.8331, 0.0547], ["Si", 0.9999, 0.334, 0.055], ["C", 0.1667, 0.5, 0.0686], ["C", 0.3333, 0.8333, 0.0686], ["C", 0.1667, 1.0, 0.0686], ["C", 0.3333, 0.3333, 0.0686], ["C", 0.5, 0.6667, 0.0686], ["C", 0.5, 0.1667, 0.0686], ["C", 0.6667, 0.5, 0.0686], ["C", 0.8333, 0.8333, 0.0686], ["C", 0.6667, 1.0, 0.0686], ["C", 0.8333, 0.3333, 0.0686], ["C", 0.0, 0.6667, 0.0686], ["C", 0.0, 0.1667, 0.0686], ["Si", 0.1667, 0.5, 0.1099], ["Si", 0.3333, 0.8333, 0.1099], ["Si", 0.1667, 1.0, 0.1099], ["Si", 0.3333, 0.3333, 0.1099], ["Si", 0.5, 0.6667, 0.1099], ["Si", 0.5, 0.1667, 0.1099], ["Si", 0.6667, 0.5, 0.1099], ["Si", 0.8333, 0.8333, 0.1099], ["Si", 0.6667, 1.0, 0.1099], ["Si", 0.8333, 0.3333, 0.1099], ["Si", 0.0, 0.6667, 0.1099], ["Si", 0.0, 0.1667, 0.1099], ["C", 0.1667, 0.6667, 0.1237], ["C", 0.3333, 0.0, 0.1237], ["C", 0.1667, 0.1667, 0.1237], ["C", 0.3333, 0.5, 0.1237], ["C", 0.5, 0.8333, 0.1237], ["C", 0.5, 0.3333, 0.1237], ["C", 0.6667, 0.6667, 0.1237], ["C", 0.8333, 0.0, 0.1237], ["C", 0.6667, 0.1667, 0.1237], ["C", 0.8333, 0.5, 0.1237], ["C", 0.0, 0.8333, 0.1237], ["C", 0.0, 0.3333, 0.1237], ["Si", 0.1667, 0.6667, 0.1649], ["Si", 0.3333, 0.0, 0.1649], ["Si", 0.1667, 0.1667, 0.1649], ["Si", 0.3333, 0.5, 0.1649], ["Si", 0.5, 0.8333, 0.1649], ["Si", 0.5, 0.3333, 0.1649], ["Si", 0.6667, 0.6667, 0.1649], ["Si", 0.8333, 0.0, 0.1649], ["Si", 0.6667, 0.1667, 0.1649], ["Si", 0.8333, 0.5, 0.1649], ["Si", 0.0, 0.8333, 0.1649], ["Si", 0.0, 0.3333, 0.1649], ["C", 1.0, 0.5, 0.1785], ["C", 0.1667, 0.8333, 0.1785], ["C", 0.0, 0.0, 0.1785], ["C", 0.1667, 0.3333, 0.1785], ["C", 0.3333, 0.6667, 0.1785], ["C", 0.3333, 0.1667, 0.1785], ["C", 0.5, 0.5, 0.1785], ["C", 0.6667, 0.8333, 0.1785], ["C", 0.5, 1.0, 0.1785], ["C", 0.6667, 0.3333, 0.1785], ["C", 0.8333, 0.6667, 0.1785], ["C", 0.8333, 0.1667, 0.1785], ["Si", 1.0, 0.5, 0.2198], ["Si", 0.1667, 0.8333, 0.2198], ["Si", 0.0, 0.0, 0.2198], ["Si", 0.1667, 0.3333, 0.2198], ["Si", 0.3333, 0.6667, 0.2198], ["Si", 0.3333, 0.1667, 0.2198], ["Si", 0.5, 0.5, 0.2198], ["Si", 0.6667, 0.8333, 0.2198], ["Si", 0.5, 1.0, 0.2198], ["Si", 0.6667, 0.3333, 0.2198], ["Si", 0.8333, 0.6667, 0.2198], ["Si", 0.8333, 0.1667, 0.2198], ["C", 0.1667, 0.6667, 0.2336], ["C", 0.3333, 0.0, 0.2336], ["C", 0.1667, 0.1667, 0.2336], ["C", 0.3333, 0.5, 0.2336], ["C", 0.5, 0.8333, 0.2336], ["C", 0.5, 0.3333, 0.2336], ["C", 0.6667, 0.6667, 0.2336], ["C", 0.8333, 0.0, 0.2336], ["C", 0.6667, 0.1667, 0.2336], ["C", 0.8333, 0.5, 0.2336], ["C", 0.0, 0.8333, 0.2336], ["C", 0.0, 0.3333, 0.2336], ["H", 0.1667, 0.6667, 0.2569], ["H", 0.3333, 0.0, 0.2569], ["H", 0.1667, 0.1667, 0.2569], ["H", 0.3333, 0.5, 0.2569], ["H", 0.5, 0.8333, 0.2569], ["H", 0.5, 0.3333, 0.2569], ["H", 0.6667, 0.6667, 0.2569], ["H", 0.8333, 0.0, 0.2569], ["H", 0.6667, 0.1667, 0.2569], ["H", 0.8333, 0.5, 0.2569], ["H", 0.0, 0.8333, 0.2569], ["H", 0.0, 0.3333, 0.2569], ["O", 0.171, 0.3372, 0.9649], ["O", 0.8711, 0.107, 0.8059], ["O", 0.6592, 0.3411, 0.6341], ["O", 0.9782, 0.1707, 0.6802], ["Ta", 0.8148, 0.3911, 0.9325], ["O", 0.4836, 0.4837, 0.6353], ["O", 0.3676, 0.0212, 0.7985], ["O", 0.7938, 0.2227, 0.9148], ["Ta", 0.1731, 0.0179, 0.9381], ["Ta", 0.9799, 0.7962, 0.6645], ["Ta", 0.7604, 0.0753, 0.8781], ["O", 0.6275, 0.6655, 0.7297], ["O", 0.4329, 0.6719, 0.6923], ["Hf", 0.3703, 0.1573, 0.8329], ["Ta", 0.8539, 0.4826, 0.7148], ["O", 0.1584, 0.7874, 0.8764], ["O", 0.0545, 0.5207, 0.733], ["O", 0.3291, 0.4331, 0.7429], ["O", 0.9998, 0.8703, 0.9162], ["O", 0.862, 0.3536, 0.6845], ["O", 0.5918, 0.442, 0.7665], ["O", 0.6811, 0.8492, 0.9632], ["O", 0.334, 0.7203, 0.8938], ["O", 0.8739, 0.6023, 0.7461], ["Hf", 0.5147, 0.2125, 0.7739], ["O", 0.7764, 0.2179, 0.8531], ["O", 0.5627, 0.3138, 0.8155], ["O", 0.7935, 0.9637, 0.9133], ["O", 0.9974, 0.4736, 0.6326], ["O", 0.1633, 0.8616, 0.9635], ["O", 0.6747, 0.3353, 0.9637], ["O", 0.9477, 0.551, 0.9092], ["Ta", 0.3593, 0.9101, 0.8869], ["O", 0.1727, 0.4913, 0.6819], ["O", 0.6745, 0.9473, 0.6966], ["O", 0.2015, 0.7985, 0.7444], ["O", 0.8529, 0.1683, 0.6336], ["O", 0.4689, 0.4986, 0.9633], ["O", 0.3183, 0.0121, 0.9146], ["Ta", 0.5039, 0.4546, 0.7303], ["O", 0.1533, 0.9554, 0.6813], ["O", 0.0098, 0.2078, 0.7535], ["Hf", 0.247, 0.6662, 0.7148], ["Hf", 0.6802, 0.5383, 0.8094], ["O", 0.6607, 0.3931, 0.9078], ["O", 0.4034, 0.4728, 0.9066], ["O", 0.1662, 0.0742, 0.8506], ["O", 0.4945, 0.9888, 0.6325], ["O", 0.5704, 0.99, 0.8996], ["O", 0.3511, 0.6573, 0.6331], ["O", 0.8239, 0.6837, 0.9635], ["O", 0.3098, 0.844, 0.6914], ["O", 0.1981, 0.7081, 0.7957], ["O", 0.4118, 0.4121, 0.6874], ["Ta", 0.3001, 0.4864, 0.9402], ["O", 0.5032, 0.8486, 0.7993], ["O", 0.4002, 0.2989, 0.8676], ["O", 0.7218, 0.9623, 0.759], ["Ta", 0.3566, 0.864, 0.7776], ["O", 0.9788, 0.9712, 0.6349], ["Hf", 0.281, 0.0019, 0.7206], ["Ta", 0.6978, 0.9125, 0.8075], ["O", 0.8246, 0.1636, 0.9665], ["O", 0.6608, 0.154, 0.7864], ["O", 0.4398, 0.138, 0.6858], ["O", 0.9681, 0.1616, 0.8707], ["O", 0.1713, 0.1693, 0.9132], ["O", 0.6945, 0.9261, 0.8487], ["Ta", 0.8241, 0.8143, 0.9335], ["O", 0.854, 0.6729, 0.6334], ["O", 0.641, 0.5513, 0.8518], ["O", 0.6554, 0.4335, 0.7017], ["O", 0.6741, 0.8506, 0.6334], ["O", 0.4488, 0.0267, 0.7472], ["Ta", 0.3542, 0.5327, 0.663], ["O", 0.3271, 0.6492, 0.9626], ["O", 0.0462, 0.4966, 0.8539], ["O", 0.1351, 0.0265, 0.741], ["Hf", 0.0111, 0.5853, 0.7749], ["O", 0.1817, 0.3464, 0.8428], ["Ta", 0.9932, 0.3345, 0.662], ["O", 0.1532, 0.4662, 0.913], ["Hf", 0.819, 0.9835, 0.6632], ["O", 0.9642, 0.3811, 0.7918], ["O", 0.6948, 0.6675, 0.9082], ["O", 0.3062, 0.2148, 0.7928], ["Hf", 0.6722, 0.0197, 0.9413], ["O", 0.708, 0.7468, 0.8018], ["Hf", 0.5203, 0.3259, 0.6643], ["Ta", 0.8418, 0.207, 0.7678], ["O", 0.9934, 0.9899, 0.9638], ["O", 0.8493, 0.8327, 0.6833], ["Hf", 0.3367, 0.9736, 0.6571], ["O", 0.3998, 0.2351, 0.7361], ["O", 0.419, 0.7594, 0.7445], ["O", 0.3545, 0.1652, 0.6346], ["O", 0.9719, 0.6459, 0.6878], ["Hf", 0.9799, 0.3055, 0.8347], ["Ta", 0.5718, 0.4829, 0.8894], ["Ta", 0.6104, 0.8314, 0.729], ["O", 0.1797, 0.3586, 0.6355], ["Hf", 0.201, 0.2167, 0.7576], ["O", 0.964, 0.4734, 0.963], ["Ta", 0.1846, 0.2229, 0.8731], ["Ta", 0.1195, 0.5978, 0.8882], ["O", 0.5054, 0.9948, 0.9645], ["O", 0.4214, 0.0228, 0.8536], ["O", 0.1554, 0.8324, 0.6328], ["O", 0.8728, 0.5786, 0.8049], ["O", 0.7865, 0.3062, 0.7406], ["O", 0.308, 0.158, 0.965]]}, "structure_after_r2scan": {"lattice_angstrom": [[9.228, 5.328, 0.0], [-9.228, 5.328, 0.0], [0.0, 0.0, 45.817]], "sites_fractional": [["Si", 0.0005, 0.4963, 0.5984], ["Si", 0.1653, 0.832, 0.5969], ["Si", 0.9989, 0.9959, 0.5992], ["Si", 0.1711, 0.3376, 0.5995], ["Si", 0.3387, 0.6673, 0.5975], ["Si", 0.3383, 0.1674, 0.5987], ["Si", 0.5007, 0.4989, 0.5984], ["Si", 0.6691, 0.8354, 0.5986], ["Si", 0.5034, 0.9986, 0.5974], ["Si", 0.6695, 0.3356, 0.5987], ["Si", 0.8375, 0.6668, 0.5983], ["Si", 0.8373, 0.1677, 0.5979], ["C", 0.1687, 0.6656, 0.5854], ["C", 0.3347, 0.9996, 0.5845], ["C", 0.1686, 0.1669, 0.587], ["C", 0.3358, 0.4998, 0.5843], ["C", 0.5026, 0.833, 0.5839], ["C", 0.502, 0.3339, 0.5846], ["C", 0.6683, 0.6662, 0.5858], ["C", 0.8361, 0.0008, 0.5845], ["C", 0.6698, 0.1682, 0.5852], ["C", 0.8358, 0.5, 0.5847], ["C", 0.001, 0.8334, 0.5837], ["C", 0.0037, 0.3327, 0.5843], ["Si", 0.1669, 0.6662, 0.5434], ["Si", 0.3334, 0.0, 0.5432], ["Si", 0.1667, 0.1667, 0.5441], ["Si", 0.3336, 0.4996, 0.5432], ["Si", 0.5005, 0.8331, 0.543], ["Si", 0.5002, 0.3335, 0.5433], ["Si", 0.6667, 0.6664, 0.5437], ["Si", 0.8339, 0.0002, 0.5434], ["Si", 0.6674, 0.1672, 0.5435], ["Si", 0.8336, 0.4998, 0.5434], ["Si", 0.9999, 0.8334, 0.543], ["Si", 0.0008, 0.333, 0.5433], ["C", 0.1667, 0.5, 0.5295], ["C", 0.3333, 0.8333, 0.5295], ["C", 0.1667, 1.0, 0.5295], ["C", 0.3333, 0.3333, 0.5295], ["C", 0.5, 0.6667, 0.5295], ["C", 0.5, 0.1667, 0.5295], ["C", 0.6667, 0.5, 0.5295], ["C", 0.8333, 0.8333, 0.5295], ["C", 0.6667, 1.0, 0.5295], ["C", 0.8333, 0.3333, 0.5295], ["C", 0.0, 0.6667, 0.5295], ["C", 0.0, 0.1667, 0.5295], ["Si", 0.1667, 0.5, 0.4882], ["Si", 0.3333, 0.8333, 0.4882], ["Si", 0.1667, 1.0, 0.4882], ["Si", 0.3333, 0.3333, 0.4882], ["Si", 0.5, 0.6667, 0.4882], ["Si", 0.5, 0.1667, 0.4882], ["Si", 0.6667, 0.5, 0.4882], ["Si", 0.8333, 0.8333, 0.4882], ["Si", 0.6667, 1.0, 0.4882], ["Si", 0.8333, 0.3333, 0.4882], ["Si", 0.0, 0.6667, 0.4882], ["Si", 0.0, 0.1667, 0.4882], ["C", 0.1667, 0.6667, 0.4744], ["C", 0.3333, 0.0, 0.4744], ["C", 0.1667, 0.1667, 0.4744], ["C", 0.3333, 0.5, 0.4744], ["C", 0.5, 0.8333, 0.4744], ["C", 0.5, 0.3333, 0.4744], ["C", 0.6667, 0.6667, 0.4744], ["C", 0.8333, 0.0, 0.4744], ["C", 0.6667, 0.1667, 0.4744], ["C", 0.8333, 0.5, 0.4744], ["C", 0.0, 0.8333, 0.4744], ["C", 0.0, 0.3333, 0.4744], ["Si", 0.1667, 0.6667, 0.4332], ["Si", 0.3333, 0.0, 0.4332], ["Si", 0.1667, 0.1667, 0.4332], ["Si", 0.3333, 0.5, 0.4332], ["Si", 0.5, 0.8333, 0.4332], ["Si", 0.5, 0.3333, 0.4332], ["Si", 0.6667, 0.6667, 0.4332], ["Si", 0.8333, 0.0, 0.4332], ["Si", 0.6667, 0.1667, 0.4332], ["Si", 0.8333, 0.5, 0.4332], ["Si", 0.0, 0.8333, 0.4332], ["Si", 0.0, 0.3333, 0.4332], ["C", 1.0, 0.5, 0.4196], ["C", 0.1667, 0.8333, 0.4196], ["C", 0.0, 0.0, 0.4196], ["C", 0.1667, 0.3333, 0.4196], ["C", 0.3333, 0.6667, 0.4196], ["C", 0.3333, 0.1667, 0.4196], ["C", 0.5, 0.5, 0.4196], ["C", 0.6667, 0.8333, 0.4196], ["C", 0.5, 1.0, 0.4196], ["C", 0.6667, 0.3333, 0.4196], ["C", 0.8333, 0.6667, 0.4196], ["C", 0.8333, 0.1667, 0.4196], ["Si", 1.0, 0.5, 0.3783], ["Si", 0.1667, 0.8333, 0.3783], ["Si", 0.0, 0.0, 0.3783], ["Si", 0.1667, 0.3333, 0.3783], ["Si", 0.3333, 0.6667, 0.3783], ["Si", 0.3333, 0.1667, 0.3783], ["Si", 0.5, 0.5, 0.3783], ["Si", 0.6667, 0.8333, 0.3783], ["Si", 0.5, 1.0, 0.3783], ["Si", 0.6667, 0.3333, 0.3783], ["Si", 0.8333, 0.6667, 0.3783], ["Si", 0.8333, 0.1667, 0.3783], ["C", 0.1667, 0.6667, 0.3645], ["C", 0.3333, 0.0, 0.3645], ["C", 0.1667, 0.1667, 0.3645], ["C", 0.3333, 0.5, 0.3645], ["C", 0.5, 0.8333, 0.3645], ["C", 0.5, 0.3333, 0.3645], ["C", 0.6667, 0.6667, 0.3645], ["C", 0.8333, 0.0, 0.3645], ["C", 0.6667, 0.1667, 0.3645], ["C", 0.8333, 0.5, 0.3645], ["C", 0.0, 0.8333, 0.3645], ["C", 0.0, 0.3333, 0.3645], ["H", 0.1667, 0.6667, 0.3412], ["H", 0.3333, 0.0, 0.3412], ["H", 0.1667, 0.1667, 0.3412], ["H", 0.3333, 0.5, 0.3412], ["H", 0.5, 0.8333, 0.3412], ["H", 0.5, 0.3333, 0.3412], ["H", 0.6667, 0.6667, 0.3412], ["H", 0.8333, 0.0, 0.3412], ["H", 0.6667, 0.1667, 0.3412], ["H", 0.8333, 0.5, 0.3412], ["H", 0.0, 0.8333, 0.3412], ["H", 0.0, 0.3333, 0.3412], ["Si", 0.9937, 0.4968, 0.9989], ["Si", 0.1646, 0.8364, 0.9989], ["Si", 0.9971, 0.9988, 0.0], ["Si", 0.164, 0.3324, 0.0014], ["Si", 0.331, 0.6641, 0.9992], ["Si", 0.3298, 0.1658, 0.0005], ["Si", 0.4943, 0.4992, 0.9987], ["Si", 0.6664, 0.8347, 0.9998], ["Si", 0.4983, 0.9999, 1.0], ["Si", 0.6662, 0.334, 0.9994], ["Si", 0.8306, 0.6692, 0.9993], ["Si", 0.8312, 0.1666, 0.0017], ["C", 0.1639, 0.6665, 0.0114], ["C", 0.3323, 0.9999, 0.0136], ["C", 0.1632, 0.1656, 0.014], ["C", 0.3305, 0.4995, 0.0143], ["C", 0.4978, 0.8316, 0.0128], ["C", 0.4985, 0.3339, 0.0124], ["C", 0.6627, 0.666, 0.0127], ["C", 0.8319, 0.9993, 0.0141], ["C", 0.6641, 0.1673, 0.0141], ["C", 0.831, 0.5021, 0.013], ["C", 0.9978, 0.8329, 0.0137], ["C", 0.9983, 0.334, 0.0139], ["Si", 0.166, 0.6666, 0.054], ["Si", 0.3332, 0.9999, 0.0547], ["Si", 0.1657, 0.1661, 0.055], ["Si", 0.3331, 0.5002, 0.055], ["Si", 0.4996, 0.8326, 0.0545], ["Si", 0.4999, 0.3335, 0.0543], ["Si", 0.6657, 0.6664, 0.0544], ["Si", 0.8332, 0.9995, 0.0551], ["Si", 0.6658, 0.1669, 0.055], ["Si", 0.833, 0.5006, 0.0545], ["Si", 0.9996, 0.8331, 0.0547], ["Si", 0.9998, 0.3337, 0.055], ["C", 0.1667, 0.5, 0.0686], ["C", 0.3333, 0.8333, 0.0686], ["C", 0.1667, 1.0, 0.0686], ["C", 0.3333, 0.3333, 0.0686], ["C", 0.5, 0.6667, 0.0686], ["C", 0.5, 0.1667, 0.0686], ["C", 0.6667, 0.5, 0.0686], ["C", 0.8333, 0.8333, 0.0686], ["C", 0.6667, 1.0, 0.0686], ["C", 0.8333, 0.3333, 0.0686], ["C", 0.0, 0.6667, 0.0686], ["C", 0.0, 0.1667, 0.0686], ["Si", 0.1667, 0.5, 0.1099], ["Si", 0.3333, 0.8333, 0.1099], ["Si", 0.1667, 1.0, 0.1099], ["Si", 0.3333, 0.3333, 0.1099], ["Si", 0.5, 0.6667, 0.1099], ["Si", 0.5, 0.1667, 0.1099], ["Si", 0.6667, 0.5, 0.1099], ["Si", 0.8333, 0.8333, 0.1099], ["Si", 0.6667, 1.0, 0.1099], ["Si", 0.8333, 0.3333, 0.1099], ["Si", 0.0, 0.6667, 0.1099], ["Si", 0.0, 0.1667, 0.1099], ["C", 0.1667, 0.6667, 0.1237], ["C", 0.3333, 0.0, 0.1237], ["C", 0.1667, 0.1667, 0.1237], ["C", 0.3333, 0.5, 0.1237], ["C", 0.5, 0.8333, 0.1237], ["C", 0.5, 0.3333, 0.1237], ["C", 0.6667, 0.6667, 0.1237], ["C", 0.8333, 0.0, 0.1237], ["C", 0.6667, 0.1667, 0.1237], ["C", 0.8333, 0.5, 0.1237], ["C", 0.0, 0.8333, 0.1237], ["C", 0.0, 0.3333, 0.1237], ["Si", 0.1667, 0.6667, 0.1649], ["Si", 0.3333, 0.0, 0.1649], ["Si", 0.1667, 0.1667, 0.1649], ["Si", 0.3333, 0.5, 0.1649], ["Si", 0.5, 0.8333, 0.1649], ["Si", 0.5, 0.3333, 0.1649], ["Si", 0.6667, 0.6667, 0.1649], ["Si", 0.8333, 0.0, 0.1649], ["Si", 0.6667, 0.1667, 0.1649], ["Si", 0.8333, 0.5, 0.1649], ["Si", 0.0, 0.8333, 0.1649], ["Si", 0.0, 0.3333, 0.1649], ["C", 1.0, 0.5, 0.1785], ["C", 0.1667, 0.8333, 0.1785], ["C", 0.0, 0.0, 0.1785], ["C", 0.1667, 0.3333, 0.1785], ["C", 0.3333, 0.6667, 0.1785], ["C", 0.3333, 0.1667, 0.1785], ["C", 0.5, 0.5, 0.1785], ["C", 0.6667, 0.8333, 0.1785], ["C", 0.5, 1.0, 0.1785], ["C", 0.6667, 0.3333, 0.1785], ["C", 0.8333, 0.6667, 0.1785], ["C", 0.8333, 0.1667, 0.1785], ["Si", 1.0, 0.5, 0.2198], ["Si", 0.1667, 0.8333, 0.2198], ["Si", 0.0, 0.0, 0.2198], ["Si", 0.1667, 0.3333, 0.2198], ["Si", 0.3333, 0.6667, 0.2198], ["Si", 0.3333, 0.1667, 0.2198], ["Si", 0.5, 0.5, 0.2198], ["Si", 0.6667, 0.8333, 0.2198], ["Si", 0.5, 1.0, 0.2198], ["Si", 0.6667, 0.3333, 0.2198], ["Si", 0.8333, 0.6667, 0.2198], ["Si", 0.8333, 0.1667, 0.2198], ["C", 0.1667, 0.6667, 0.2336], ["C", 0.3333, 0.0, 0.2336], ["C", 0.1667, 0.1667, 0.2336], ["C", 0.3333, 0.5, 0.2336], ["C", 0.5, 0.8333, 0.2336], ["C", 0.5, 0.3333, 0.2336], ["C", 0.6667, 0.6667, 0.2336], ["C", 0.8333, 0.0, 0.2336], ["C", 0.6667, 0.1667, 0.2336], ["C", 0.8333, 0.5, 0.2336], ["C", 0.0, 0.8333, 0.2336], ["C", 0.0, 0.3333, 0.2336], ["H", 0.1667, 0.6667, 0.2569], ["H", 0.3333, 0.0, 0.2569], ["H", 0.1667, 0.1667, 0.2569], ["H", 0.3333, 0.5, 0.2569], ["H", 0.5, 0.8333, 0.2569], ["H", 0.5, 0.3333, 0.2569], ["H", 0.6667, 0.6667, 0.2569], ["H", 0.8333, 0.0, 0.2569], ["H", 0.6667, 0.1667, 0.2569], ["H", 0.8333, 0.5, 0.2569], ["H", 0.0, 0.8333, 0.2569], ["H", 0.0, 0.3333, 0.2569], ["O", 0.1706, 0.3388, 0.9651], ["O", 0.9025, 0.1328, 0.8046], ["O", 0.6628, 0.3434, 0.6343], ["O", 0.9839, 0.1733, 0.6795], ["Ta", 0.8241, 0.3981, 0.9329], ["O", 0.4848, 0.4853, 0.6352], ["O", 0.391, 0.0528, 0.7937], ["O", 0.8043, 0.231, 0.9151], ["Ta", 0.1776, 0.0148, 0.9381], ["Ta", 0.9846, 0.8081, 0.6638], ["Ta", 0.7804, 0.0913, 0.8774], ["O", 0.6318, 0.668, 0.7274], ["O", 0.4354, 0.6751, 0.6921], ["Hf", 0.3729, 0.1698, 0.8292], ["Ta", 0.8641, 0.5018, 0.7151], ["O", 0.1655, 0.7995, 0.8769], ["O", 0.0581, 0.527, 0.7347], ["O", 0.3397, 0.4401, 0.7437], ["O", 0.0008, 0.8687, 0.9166], ["O", 0.8774, 0.3588, 0.6894], ["O", 0.613, 0.4627, 0.765], ["O", 0.6825, 0.852, 0.963], ["O", 0.3471, 0.7347, 0.8913], ["O", 0.8946, 0.6318, 0.7449], ["Hf", 0.5702, 0.2314, 0.7702], ["O", 0.803, 0.2407, 0.8535], ["O", 0.5692, 0.3237, 0.8106], ["O", 0.7987, 0.9689, 0.9132], ["O", 0.9963, 0.475, 0.6336], ["O", 0.1656, 0.8595, 0.9636], ["O", 0.6801, 0.3387, 0.9635], ["O", 0.9597, 0.5584, 0.9099], ["Ta", 0.3709, 0.924, 0.8847], ["O", 0.1764, 0.4924, 0.6827], ["O", 0.6773, 0.956, 0.6958], ["O", 0.2115, 0.8062, 0.7447], ["O", 0.8515, 0.1719, 0.6342], ["O", 0.4721, 0.4976, 0.9632], ["O", 0.3268, 0.0164, 0.9145], ["Ta", 0.5128, 0.4602, 0.7302], ["O", 0.1586, 0.9573, 0.6823], ["O", 0.0194, 0.2219, 0.7505], ["Hf", 0.2543, 0.6714, 0.7148], ["Hf", 0.6904, 0.5559, 0.8083], ["O", 0.6726, 0.4029, 0.9073], ["O", 0.3953, 0.4495, 0.9052], ["O", 0.187, 0.0966, 0.8536], ["O", 0.4972, 0.9911, 0.6328], ["O", 0.5833, 0.0059, 0.8974], ["O", 0.3529, 0.6601, 0.6334], ["O", 0.825, 0.6848, 0.9634], ["O", 0.3171, 0.8484, 0.6918], ["O", 0.2088, 0.744, 0.7974], ["O", 0.4175, 0.4161, 0.6877], ["Ta", 0.3042, 0.4835, 0.9407], ["O", 0.5086, 0.8549, 0.8001], ["O", 0.4264, 0.3099, 0.8658], ["O", 0.7271, 0.9461, 0.758], ["Ta", 0.3736, 0.8808, 0.7774], ["O", 0.983, 0.9741, 0.6351], ["Hf", 0.2942, 0.0124, 0.7211], ["Ta", 0.7107, 0.9353, 0.8045], ["O", 0.8248, 0.1624, 0.9664], ["O", 0.6851, 0.1364, 0.7872], ["O", 0.4435, 0.1437, 0.6862], ["O", 0.988, 0.1761, 0.8718], ["O", 0.1757, 0.1702, 0.9151], ["O", 0.7133, 0.9537, 0.8461], ["Ta", 0.8262, 0.8189, 0.9338], ["O", 0.8562, 0.6769, 0.6337], ["O", 0.6589, 0.5592, 0.8514], ["O", 0.6629, 0.4359, 0.702], ["O", 0.6756, 0.8501, 0.6337], ["O", 0.4711, 0.0323, 0.745], ["Ta", 0.3564, 0.5342, 0.6626], ["O", 0.3302, 0.6468, 0.9628], ["O", 0.0594, 0.5133, 0.8534], ["O", 0.1486, 0.0344, 0.742], ["Hf", 0.0299, 0.6172, 0.7746], ["O", 0.2095, 0.3761, 0.8481], ["Ta", 0.9954, 0.3377, 0.6627], ["O", 0.1699, 0.4823, 0.9128], ["Hf", 0.8183, 0.9878, 0.6629], ["O", 0.9974, 0.4118, 0.7933], ["O", 0.6878, 0.6699, 0.9095], ["O", 0.2654, 0.22, 0.7976], ["Hf", 0.6745, 0.024, 0.9404], ["O", 0.7157, 0.7639, 0.8028], ["Hf", 0.5226, 0.3293, 0.6638], ["Ta", 0.8815, 0.2439, 0.7706], ["O", 0.9953, 0.9898, 0.9638], ["O", 0.8539, 0.8409, 0.6835], ["Hf", 0.3411, 0.9768, 0.6573], ["O", 0.415, 0.2407, 0.7393], ["O", 0.4235, 0.7609, 0.745], ["O", 0.3573, 0.1676, 0.635], ["O", 0.973, 0.6522, 0.6872], ["Hf", 0.0084, 0.3215, 0.8368], ["Ta", 0.5824, 0.4883, 0.8885], ["Ta", 0.6128, 0.8329, 0.7275], ["O", 0.1813, 0.3619, 0.636], ["Hf", 0.2096, 0.2246, 0.7584], ["O", 0.9704, 0.476, 0.9635], ["Ta", 0.2187, 0.2496, 0.8766], ["Ta", 0.1307, 0.6118, 0.8877], ["O", 0.5096, 0.9963, 0.9644], ["O", 0.4189, 0.028, 0.8503], ["O", 0.159, 0.8383, 0.6332], ["O", 0.8817, 0.593, 0.8035], ["O", 0.7788, 0.3286, 0.7482], ["O", 0.3094, 0.1556, 0.9652]]}, "definitions": "The barrier for holes is the channel's valence edge less the insulator's, and that for electrons is the insulator's conduction edge less the channel's. By our own rule, the glass's valence edge passes over one filled level for every 20 anions, which in oxides usually puts it 0.2 to 0.7 eV under the highest, and with nitrogen can put it further. Its conduction edge passes over up to as many empty levels that are spread over fewer than ten atoms.", "run_times": ["r²SCAN and HSE06 on the channel's crystal (8 atoms): 8 s on 16 vCPUs (Intel Xeon).", "melt, quench and vibrations of the glass with PET-MAD, 6 runs (99 atoms): 2,014 to 2,420 s each on 4 vCPUs (AMD EPYC).", "r²SCAN relaxation of the glass in the DFT code, 6 runs (99 atoms): 110 to 450 s each on 16 vCPUs (AMD EPYC, Intel Xeon).", "levels of the glass in the DFT code, once with HSE06 and twice with dielectric-dependent PBE0, 6 runs (99 atoms): 310 to 580 s each on 16 vCPUs (AMD EPYC, Intel Xeon).", "melt and quench of the insulator on the channel with PET-MAD, 10 runs (279 atoms): 1,137 to 3,322 s each on 16 vCPUs (AMD EPYC, Intel Xeon).", "r²SCAN relaxation of the stack in the DFT code, 10 runs (375 atoms): 276 to 710 s each on 16 vCPUs (AMD EPYC, Intel Xeon)."]}